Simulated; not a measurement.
{"formula": "Cs3TlCl6", "space_group": "P2_1/c", "property": "effective masses", "method": {"name": "r²SCAN+rVV10 without spin–orbit coupling or phonons, as the bare bands' conductivity masses, averaged over each edge's carriers at 300 K", "program": "The DFT code and BoltzTraP2 26.3.1", "known_error": "We have no test on bands as narrow as its holes', whose masses depend strongly on the functional, and whose real carriers often hop as small polarons, while in our tests the electrons' masses of 12 semiconductors were 8% off HSE06's."}, "notes": ["A carrier's mass is the harmonic mean over directions.", "The distance to the next band is the least at one k-point, among the states within 0.1 eV of the edge.", "Spin–orbit coupling on its heavy atoms can change the masses markedly.", "Spin–orbit coupling splits a degenerate valence top, and can make the holes' density-of-states mass lighter.", "Coordinates of k are in the reciprocal axes of the conventional cell.", "The remaining notes are on the crystal's structure and ground state.", "The gap of a halide in r²SCAN+rVV10 is typically 25 to 35% too narrow, by our tests."], "caution": "Some of these results are doubtful; see the notes after them.", "structure": {"cell": {"a": 7.572, "b": 8.457, "c": 13.703, "beta": 124.04}, "sites": [["Cs", "2a", 0, 0, 0], ["Cs", "4e", 0.2872, 0.0798, 0.7539], ["Tl", "2d", 0.5, 0, 0.5], ["Cl", "4e", 0.1871, 0.0314, 0.2814], ["Cl", "4e", 0.2509, 0.6559, 0.0401], ["Cl", "4e", 0.4017, 0.2305, 0.053]], "relaxed_in": "r²SCAN+rVV10", "starting_structure": "a calculated one from the Alexandria database"}, "values": {"electron_mass_mₑ": 1.8, "electron_masses_by_direction_mₑ": {"normal to the ab plane": 1.5, "along b": 1.7, "along a": 2.4}, "electron_density_of_states_mass_mₑ": 1.8, "effective_density_of_conduction_states_at_300_K_per_cm3": 6.2e+19, "conduction_bottom_at": "Γ", "distance_to_the_next_conduction_band_eV": 0.0, "hole_mass_mₑ": 6.2, "hole_masses_by_direction_mₑ": {"along b": 3.9, "along a": 4.9, "normal to the ab plane": 46}, "hole_density_of_states_mass_mₑ": 12, "effective_density_of_valence_states_at_300_K_per_cm3": 1.1e+21, "valence_top_at": "zone-boundary point k = (0, 0.5, 0.5)", "distance_to_the_next_valence_band_eV": 0.0}, "ground_state": {"method": "r²SCAN+rVV10", "program": "dft", "energy_above_hull_meV_per_atom": 41, "magnetic_order": "none"}, "notes_on_the_results": {"notes": ["Two bands meet at the valence top, to within 5 meV.", "HSE06 puts the valence top at zone-boundary point k = (0.5, 0, −1), so the holes' masses may differ from these.", "The remaining notes are on the crystal's structure and ground state.", "The crystal lies 41 meV per atom above another structure of this formula, one built by analogy with a form of Cs₃HoCl₆, in space group Pbcm."]}, "run_times": {"this_property": ["r²SCAN+rVV10 single point with band energies, 5 runs (20 atoms, 18 k-points): from 9 s (bands at 25 k-points) to 81 s (bands at 254 k-points) on 16 vCPUs, summing to 3.8 min.", "r²SCAN+rVV10 single point with band energies (20 atoms, 18 k-points, bands at 1 k-point): 25 s on 4 vCPUs (Intel Xeon).", "BoltzTraP2, band interpolation and Boltzmann transport (20 atoms, 20 bands, 426 irreducible k-points): 5 s on 4 vCPUs (AMD EPYC).", "Together these used 62 vCPU-minutes."]}}